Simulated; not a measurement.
{"property": "migration barrier of a dopant or an impurity", "host": "AlAs", "host_structure": "zinc-blende", "guest": "B", "defect": "interstitial B", "charge": 1, "unpaired_electrons": 0, "choice_of_charge": "A rough first look in r²SCAN tried the charges +3, +1 and −1. This one was taken as the lowest of those over part of the gap. It needn't be the stable one at a given Fermi level.", "definition": "The highest point of the lowest path that was found on which the guest can travel without end in at least one direction, counted from the defect's lowest form (a form is a relaxed local minimum), at a fixed charge and spin. As for diffusion in equilibrium, the path needn't pass through that form, though a guest that starts there has to get out of it first. The guest may take a host atom's site while that atom stays beside it (within 3.3 Å for the lowest form, unless the path has a lower one, and about 4.7 Å on the way, or 0.3 Å more in the larger cell). It leaves out the energy to form the defect, and any trapping at others.", "method": "Plane-wave PAW DFT in our DFT code, on the host's r²SCAN lattice, with the supercell fixed and all atoms free. Forms were relaxed from many starts and joined by climbing-image elastic bands, in r²SCAN at 420 eV, in 64 sites with 2×2×2 k-points. The search then went on from its low forms and hops in 216 sites with one mean-value k-point. In all it took 84 relaxations and 59 bands in r²SCAN. r²SCAN's barrier is from single points on the deciding structures, at 520 eV with 2×2×2 k-points. HSE06's adds to each of those the change from r²SCAN to HSE06 in the 64-site cell, where both relaxed the forms and the bands. HSE06 had no search of its own. The barrier has no spin polarisation. Single points at 420 eV, with the searches' k-points, then tested the lowest form and the highest saddle against r²SCAN's triplet and, if that lay under 2.5 eV above, against a start with opposite spins. Warnings about magnetism can come from those. A charged cell has a uniform background, and no correction, which would nearly cancel in a barrier. There is no zero-point, thermal, spin–orbit or added dispersion term.", "known_errors": "Against measured barriers of interstitials, r²SCAN missed 13 in covalent semiconductors, mostly silicon, by 0.11 eV on average (at worst 0.75 too low); 5 of H, Li and He in TiO₂, SnO₂ and In₂O₃ by 0.42 eV on average (at worst 1.15 too low); and 10 loosely measured ones, most in nitrides, by 0.43 eV on average (at worst 1.15 too low). HSE06 did about as well. None was of a halogen or in HfO₂, ZrO₂ or Al₂O₃, and a measured barrier can include trapping or be along a harder direction. The search can miss a lower form or path. A second one, with other random starts and twice the effort, moved 3 of 97 barriers by over 0.1 eV. VASP, on the same structures, came within 0.02 eV of 18 r²SCAN barriers of closed-shell defects in hosts with a gap, on average, and 0.11 at worst.", "migration_barrier_eV": {"r2SCAN": 0.33, "HSE06": 0.4}, "r2SCAN_barrier_is_for_travel": "in all three dimensions", "directions": {"about": "These are r²SCAN's as relaxed, and those by extent count from form A. Directions and planes are in the conventional cell, and stand for their equivalents, which together may span more dimensions than one path does. All but the lowest had a lighter search, and so are upper bounds.", "r2SCAN_barriers_by_extent_of_travel_eV": {"in all three dimensions": 0.32}}, "path": {"about": "Structures and energies here are r²SCAN's as relaxed, before the final single points, and energies count from form A. A letter stands for all of a form's copies by symmetry, and a hop may be taken either way. Up to five of the lowest forms are listed, with those on the path. Other atoms than those named may lie well off their sites.", "forms": {"A": {"r2SCAN_energy_eV": 0.0, "is": "B 0.9 Å from a site of As. Nearest to the guest are 1 As at 1.85 Å and 1 Al at 2.02 Å."}, "B": {"r2SCAN_energy_eV": 0.06, "is": "B between the sites. Nearest to the guest are 1 Al at 1.98 Å and 2 As at 2.01 Å."}, "C": {"r2SCAN_energy_eV": 0.13, "is": "B between the sites. Nearest to the guest are 1 As at 1.85 Å and 2 Al at 2.14 Å."}, "D": {"r2SCAN_energy_eV": 0.24, "is": "B between the sites. Nearest to the guest are 3 Al at 2.37 to 2.44 Å, 2 As at 2.44 to 2.48 Å, 1 As at 2.69 Å and 1 Al at 2.87 Å."}, "E": {"r2SCAN_energy_eV": 0.24, "is": "B between the sites. Nearest to the guest are 1 Al at 2.28 Å, 3 As at 2.51 to 2.55 Å and 3 Al at 2.59 to 2.60 Å."}}, "hops": [{"hop": 1, "between": ["A", "C"], "largest_moves": "B by 0.9 Å and As by 0.8 Å", "r2SCAN_energies_along_it_eV": [0.0, 0.08, 0.23, 0.17, 0.13]}, {"hop": 2, "between": ["C", "D"], "largest_moves": "B by 1.5 Å", "r2SCAN_energies_along_it_eV": [0.13, 0.22, 0.32, 0.25, 0.24], "is_the_highest": true}], "a_sequence_of_hops_that_repeats": [1, 2, 2, 1], "at_the_highest_saddle": "Nearest to the guest are 1 As at 2.02 Å and 2 Al at 2.21 Å."}, "r2SCAN_as_relaxed_by_sites_in_the_supercell_eV": {"64": 0.27, "216": 0.32, "64, for the larger cell's form and saddle": 0.27}, "structures": {"about": "The cells are the host's r²SCAN ones. The atoms are those within 4.5 Å of the guest, in Å from it, as r²SCAN relaxed them. The saddle needn't lie beside the lowest form.", "space_group": "F-43m (216)", "conventional_cell_ang": [[5.678, 0.0, 0.0], [0.0, 5.678, 0.0], [0.0, 0.0, 5.678]], "supercell_ang": [[0.0, 0.0, 17.034], [17.034, 0.0, 0.0], [0.0, 17.034, 0.0]], "lowest_form": ["B 0.00 0.00 0.00", "As 1.07 1.06 -1.06", "Al -1.17 -1.17 1.17", "Al -0.97 2.13 -2.12", "Al 2.13 2.13 0.97", "Al 2.13 -0.97 -2.13", "As -2.40 -2.40 -0.54", "As 0.54 -2.39 2.40", "As -2.40 0.54 2.40", "As -2.30 0.52 -3.37", "As 0.52 -2.31 -3.37", "As 3.38 -2.30 -0.52", "As -2.31 3.38 -0.52", "As 0.52 3.38 2.31", "As 3.38 0.52 2.31", "Al -0.89 -3.74 -1.94", "Al -3.74 -0.89 -1.94", "Al 1.94 -3.74 0.89", "Al -3.74 1.94 0.89", "Al 1.94 -0.89 3.74", "Al -0.89 1.94 3.74"], "highest_saddle": ["B 0.00 0.00 0.00", "As -2.02 0.00 0.00", "Al -0.30 -1.56 -1.54", "Al -0.30 1.54 1.56", "Al 2.33 1.38 -1.38", "Al 2.33 -1.39 1.39", "As 0.97 0.01 -2.92", "As 0.97 2.92 -0.01", "As 0.97 -2.93 0.03", "As 0.97 -0.03 2.93", "As 3.78 -0.01 0.01", "Al -3.38 1.50 -1.50", "Al -3.37 -1.51 1.51", "As -1.88 2.85 -2.85", "As -1.91 -2.85 -2.84", "As -1.91 2.84 2.85", "As -1.87 -2.86 2.86"]}, "warnings_in_any_run_including_those_set_aside": {"cutoff_below_recommended": "The cutoff of 420 eV is below the recommended 500 eV.", "neb_end_point": "The last end point is at least 0.006 eV higher than another geometry on the same side of the energy maximum, so the barrier from this end point is underestimated.", "barrier_in_doubt": "The path is highest at an end point, so it has no barrier, to the accuracy of force_tolerance.", "lost_moment": "An atom or the cell lost its initial magnetic moment."}, "run_times": ["a first look at one charge, with several r²SCAN relaxations side by side, in our DFT code (65 atoms): 713 s on 16 vCPUs (AMD EPYC).", "a stretch of the search, which is many r²SCAN relaxations and elastic bands, in our DFT code, 4 runs (65 to 217 atoms): 937 to 6,572 s each on 16 vCPUs (AMD EPYC).", "r²SCAN single point, in our DFT code, 2 runs (65 atoms): 42 to 61 s each on 16 vCPUs (AMD EPYC).", "r²SCAN single point, at the higher cutoff and on the finer mesh, in our DFT code, 6 runs (217 atoms): 303 to 360 s each on 16 vCPUs (AMD EPYC).", "relaxations in r²SCAN and then in HSE06, in our DFT code, 3 runs (65 atoms): 205 to 216 s each on 16 vCPUs (AMD EPYC).", "elastic bands in r²SCAN and then in HSE06, with their ends' relaxations, in our DFT code, 3 runs (65 atoms): 919 to 955 s each on 16 vCPUs (AMD EPYC).", "HSE06 single point, in our DFT code (65 atoms): 161 s on 16 vCPUs (AMD EPYC).", "r²SCAN single points that test a closed shell against spin-polarised states, in our DFT code (217 atoms): 1,531 s on 16 vCPUs (AMD EPYC).", "r²SCAN and HSE06 single points that test a closed shell against spin-polarised states, in our DFT code, 2 runs (65 atoms): 908 to 1,013 s each on 16 vCPUs (AMD EPYC)."]}